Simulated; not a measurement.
{"formula": "MgCrVO4", "space_group": "Imma", "property": "magnetic ground state among collinear orders", "method": {"name": "r²SCAN+U (U = 1 eV on Cr and 1 eV on V)", "program": "dft", "known_error": "On oxides and halides with a U in our tests, it told rightly whether a magnet has a net moment or is an antiferromagnet in 158 of 184, missed measured ordered moments by 0.3 μB on average, and gave an order to 10 of 11 that really have none. Its competing phases and elements may have used one too. Put on one zero, their energies agreed within 0.13 meV per atom in nine of ten, but about one magnetic run in fifty ended in another state."}, "notes": ["The moments are spins alone, and a site's is that within a sphere whose radius is about 0.4 of its atom's shortest bond.", "In our tests on oxides, the gap in r²SCAN with a U missed measured ones by 0.5 eV on average, and was about as often too wide as too narrow."], "caution": "Some of these results are doubtful; see the notes after them.", "structure": {"cell": {"a": 5.907, "b": 5.941, "c": 8.407}, "sites": [["Mg", "4e", 0, 0.25, 0.6263], ["Cr", "4a", 0, 0, 0], ["V", "4c", 0.25, 0.25, 0.25], ["O", "8h", 0, 0.0201, 0.2384], ["O", "8i", 0.2268, 0.25, 0.0075]], "relaxed_in": "r²SCAN+U (U = 1 eV on Cr and 1 eV on V)", "starting_structure": "a calculated one from the Materials Project"}, "values": {"magnetic_order": "ferrimagnetic", "kind_of_order_is_decided_in_this_method": true, "net_moment_μB_per_formula_unit": 1.0, "magnetisation_T": 0.16, "site_moments_μB": {"Cr": 2.44, "V": -1.52}, "list_of_orders": [{"order": "the ground state's order (spins opposed in none of the V–V pairs at 2.95 Å, none of the Cr–Cr pairs at 2.97 Å, all of the Cr–V pairs at 2.98 Å and none of the Cr–Cr pairs at 5.16 Å)", "energy_meV_per_magnetic_atom": -30}, {"order": "spins opposed in half of the V–V pairs at 2.95 Å, half of the Cr–Cr pairs at 2.97 Å, 3/4 of the Cr–V pairs at 2.98 Å and half of the Cr–Cr pairs at 5.16 Å", "energy_meV_per_magnetic_atom": -21}, {"order": "spins opposed in none of the V–V pairs at 2.95 Å, all of the Cr–Cr pairs at 2.97 Å, half of the Cr–V pairs at 2.98 Å and none of the Cr–Cr pairs at 5.16 Å", "energy_meV_per_magnetic_atom": -21}, {"order": "spins opposed in all of the V–V pairs at 2.95 Å, all of the Cr–Cr pairs at 2.97 Å, half of the Cr–V pairs at 2.98 Å and none of the Cr–Cr pairs at 5.16 Å", "energy_meV_per_magnetic_atom": -10.6}, {"order": "parallel spins", "energy_meV_per_magnetic_atom": 0}]}, "ground_state": {"method": "r²SCAN+U", "program": "dft", "energy_above_hull_meV_per_atom": 5}, "notes_on_the_results": {"notes": ["By their coarse meshes of k-points, the list's energies can be several meV off.", "Spins are opposed in all of the Cr–V pairs at 2.97 Å and in none of the Cr–Cr pairs at 2.97 Å.", "This is the lowest state found from 12 collinear starts. The list's distances and energies, per Cr or V atom, are from rougher runs with fewer k-points, on the structure relaxed from parallel spins. With the two compared states relaxed and with the full k-points, this state lies 33 meV per Cr or V atom below parallel spins. The list leaves out further states, from −18.4 up.", "The electrons with a U may settle in several states, and this is the lowest that a search found in this cell. The orbitals with a U have less symmetry than the starting structure, and the atoms were free to follow. A run that starts from free atoms' orbitals, with high parallel spins, ends instead in another insulating state. That lies 4 meV per atom above the lowest state that a search of the orbitals finds, with both on a starting guess that a learned potential had relaxed and DFT hadn't."]}}